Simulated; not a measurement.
{"conductor": "Ru (hcp)", "space_group": "P6_3/mmc (194)", "shape": "a free-standing wire along [10-10]", "atoms_in_the_bare_cut's_repeat": "Ru36", "nominal_diameter_nm_at_r²SCAN's_lattice": 1.15, "series": ["The wires of Ru (hcp) along [10-10]", "Conductors' bare wires of about 1.25 nm in diameter"], "about": "The ballistic conductance counts the channels that are open along the current, with the atoms at rest. It's the most that this perfect periodic structure could pass, with ideal contacts, and isn't a resistivity: a real line conducts far less once it's longer than a mean free path, and roughness can scatter its surface's states most.", "method": "Plane-wave PAW DFT in VASP, in r²SCAN, PBEsol and RPBE, at 450 eV, with the datasets Ru_pv, about 11 Å of vacuum and no dipole correction. The structure is r²SCAN's, and in PBEsol and RPBE it's scaled evenly to that method's own bulk volume, without being relaxed again. The self-consistent run, which gives the work function, has a Gaussian smearing of 0.06 eV, and k-points that span 60 Å or more. In its fixed potential we took the bands and their slopes at 42 k-points in r²SCAN, on a mesh that is 3 times as fine near the Fermi level. Our own script then continued each level linearly across its cell of that mesh, found the chemical potential at 300 K, and averaged the number of open channels over the electrons' energies. The bulk's values are calculated likewise, along the same direction. The nominal diameter and cross-section are those of a cylinder that holds the conductor's atoms at the bulk's mean volume for an atom. The excess energy is at 0 K, over as much of the bulk crystal as its atoms make. 1 fΩ m² is 10⁻¹⁵ Ω m², and one quantum is 77.5 µS.", "structure_found_by": "Of the round cuts of about this diameter through the crystal, we took the one that breaks the fewest bonds for its girth, by a count of bonds and not by DFT. It keeps r²SCAN's bulk lattice along its axis, in the shortest repeat. PBEsol relaxed all its atoms, both as cut and from a shaken start with no symmetry. The shaken one ended no lower, to within 10 meV, so r²SCAN then relaxed the other. Longer repeats and other packings weren't searched, so it needn't be the lowest form, and a real wire might reconstruct or break up. r²SCAN's relaxation has 0.1 eV of smearing, and k-points that span 40 Å or more. With those it also tried a start with parallel moments and one with mixed signs. The cell is 0.291 eV lower with moments, so it was relaxed again with them, and the other methods start from those. Each method's final run also started from larger moments, whose state is taken, with no further relaxation, if it's over 3 meV lower. Another magnetic order may be lower still.", "tests": "Our sums gave free electrons' exact conductance within 1% in one, two and three dimensions, but they can miscount at a node or a small gap, usually upwards, unless the mesh there is very fine. Several metals' bulk conductances are within about 1% of those that a second code, our DFT code, gave by another method, and CoSi's and CuAl2's within 3%. A finer mesh moved most tested bulks' by at most about 1%. In six wires, of Cu, Ru, Mo, NiAl, CoSi and NbAs, a cutoff of 600 eV, 5 Å more vacuum or denser k-points in the self-consistent run moved r²SCAN's conductance by at most 1.3%, its excess energy by 0.2% and its work function by 0.09 eV (2%). Two other settings matter more. ", "lab_check": "The conductance hasn't been checked against measurements. The work functions missed our check, on 24 clean faces of ten elements, in films of 1.5 nm or more, against Derry, Kern and Worth's recommended values (as arXiv:1902.07811 quotes them). On average r²SCAN's were 0.28 eV (5.9%) off, PBEsol's 0.20 eV (4.2%) and RPBE's 0.41 eV (8.7%), mostly too low, where our mark was 5%. Their changes between faces were 38 to 43% off, against a mark of 35%, though about 89% had the right sign.", "doubts": ["Some of these results are doubtful; see the notes after them."], "results": {"r²SCAN": {"ballistic_conductance_along": {"[10-10]": {"in_quanta_of_2e2_over_h": 7.15, "per_area_of_the_cross_section_per_fOhm_m2": 0.533, "the_bulk's_per_fOhm_m2": 1.41, "over_the_bulk's": 0.379, "quanta_with_the_chemical_potential_shifted_by_eV": {"-0.2": 8.77, "-0.1": 8.11, "+0.1": 7.92, "+0.2": 8.5}, "percent_in_the_up_spin": 54, "conductivity_over_the_bulk's_if_all_states_had_one_lifetime": 0.126}}, "density_of_states_at_the_chemical_potential_per_eV_and_atom_of_the_conductor": 1.13, "the_bulk's_density_of_states": 0.771, "work_function_eV": 4.38, "excess_energy_eV_per_atom": 1.007, "excess_energy_per_nominal_surface_J_m2": 3.43, "moments_in_the_atoms'_spheres_muB": {"least": -0.32, "most": 1.13, "sum": 7.14}}, "PBEsol": {"lengths_scaled_by": 0.9942, "ballistic_conductance_along": {"[10-10]": {"in_quanta_of_2e2_over_h": 7.71, "per_area_of_the_cross_section_per_fOhm_m2": 0.581, "the_bulk's_per_fOhm_m2": 1.42, "over_the_bulk's": 0.41, "quanta_with_the_chemical_potential_shifted_by_eV": {"-0.2": 8.19, "-0.1": 8.12, "+0.1": 7.56, "+0.2": 9.77}, "percent_in_the_up_spin": 45, "conductivity_over_the_bulk's_if_all_states_had_one_lifetime": 0.11}}, "density_of_states_at_the_chemical_potential_per_eV_and_atom_of_the_conductor": 1.37, "the_bulk's_density_of_states": 0.777, "work_function_eV": 4.56, "excess_energy_eV_per_atom": 1.074, "excess_energy_per_nominal_surface_J_m2": 3.69, "moments_in_the_atoms'_spheres_muB": {"least": 0.0, "most": 0.37, "sum": 2.5}}, "RPBE": {"lengths_scaled_by": 1.0099, "ballistic_conductance_along": {"[10-10]": {"in_quanta_of_2e2_over_h": 7.05, "per_area_of_the_cross_section_per_fOhm_m2": 0.515, "the_bulk's_per_fOhm_m2": 1.38, "over_the_bulk's": 0.373, "quanta_with_the_chemical_potential_shifted_by_eV": {"-0.2": 8.9, "-0.1": 7.33, "+0.1": 8.29, "+0.2": 8.99}, "percent_in_the_up_spin": 45, "conductivity_over_the_bulk's_if_all_states_had_one_lifetime": 0.107}}, "density_of_states_at_the_chemical_potential_per_eV_and_atom_of_the_conductor": 1.32, "the_bulk's_density_of_states": 0.845, "work_function_eV": 4.28, "excess_energy_eV_per_atom": 0.88, "excess_energy_per_nominal_surface_J_m2": 2.93, "moments_in_the_atoms'_spheres_muB": {"least": -0.02, "most": 0.64, "sum": 4.02}}}, "agreement_on_the_conductance_per_area": {"[10-10]": {"range_across_methods_as_percent_of_their_mean": 12, "it_is": "below the bulk's in every method"}}, "inside_the_wire": {"about": "In r²SCAN. The shares of the conductance along [10-10] weigh each state by its projections on the atoms' spheres, which favour d orbitals.", "a_bond_joins_atoms_of_the_ideal_cut_within_A": 3.17, "percent_of_the_bulk's_bonds_lost": 22, "mean_change_in_a_bond's_length_percent": -1.5, "widest_distance_across_between_nuclei_A": 10.5, "percent_of_atoms_that_lost_a_bond": 67, "percent_of_the_conductance_on_those": 74}, "structure_in_r²SCAN": {"repeat_A": [[4.6915, 0.0, 0.0]], "currents'_directions": {"[10-10]": [1.0, 0.0, 0.0]}, "atoms_A": [["Ru", 3.13, 4.818, 9.483], ["Ru", 0.784, 6.132, 9.483], ["Ru", 0.803, 3.404, 9.483], ["Ru", 1.559, 4.775, 11.62], ["Ru", 1.559, 4.776, 7.346], ["Ru", 3.905, 6.174, 11.62], ["Ru", 3.905, 6.175, 7.346], ["Ru", 3.149, 7.546, 9.483], ["Ru", 3.924, 3.494, 11.6], ["Ru", 3.924, 3.494, 7.366], ["Ru", 3.112, 2.112, 9.483], ["Ru", 1.578, 7.456, 11.6], ["Ru", 1.578, 7.456, 7.366], ["Ru", 1.56, 2.067, 11.633], ["Ru", 1.56, 2.067, 7.333], ["Ru", 0.766, 8.838, 9.483], ["Ru", 3.11, 4.847, 13.657], ["Ru", 3.11, 4.847, 5.309], ["Ru", 3.906, 8.883, 11.633], ["Ru", 3.906, 8.883, 7.333], ["Ru", 0.764, 6.103, 13.657], ["Ru", 0.764, 6.103, 5.309], ["Ru", 0.857, 0.814, 9.483], ["Ru", 0.796, 3.48, 13.666], ["Ru", 0.796, 3.48, 5.3], ["Ru", 3.142, 7.47, 13.666], ["Ru", 3.142, 7.47, 5.3], ["Ru", 3.916, 0.898, 11.521], ["Ru", 3.916, 0.898, 7.445], ["Ru", 3.203, 10.136, 9.483], ["Ru", 3.078, 2.281, 13.632], ["Ru", 3.078, 2.281, 5.334], ["Ru", 1.57, 10.052, 11.521], ["Ru", 1.57, 10.052, 7.445], ["Ru", 0.732, 8.669, 13.632], ["Ru", 0.732, 8.669, 5.334]], "their_moments_muB": [0.01, 0.01, -0.07, -0.06, -0.06, -0.06, -0.06, -0.07, -0.04, -0.04, 0.11, -0.04, -0.04, -0.01, -0.01, 0.11, 0.11, 0.11, -0.01, -0.01, 0.11, 0.11, 0.68, -0.3, -0.3, -0.3, -0.3, 1.14, 1.14, 0.68, 0.63, 0.63, 1.14, 1.14, 0.63, 0.63]}, "notes_on_the_results": {"doubts": ["It has moments in r²SCAN, unlike the bulk in these runs. r²SCAN tends to overestimate a metal's moments, so they may be too large or spurious.", "The methods differ by over half on the largest moment, which is part of their spread."]}, "run_times": ["r²SCAN relaxation of a bulk crystal, in VASP, 2 runs (2 atoms): 24 to 67 s each on 16 vCPUs (AMD EPYC).", "r²SCAN bands of a bulk crystal, in VASP (2 atoms): 178 s on 16 vCPUs (AMD EPYC).", "PBEsol relaxation of a bulk crystal, in VASP, 2 runs (2 atoms): 9 to 29 s each on 16 vCPUs (AMD EPYC).", "PBEsol bands of a bulk crystal, in VASP (2 atoms): 74 s on 16 vCPUs (AMD EPYC).", "RPBE relaxation of a bulk crystal, in VASP, 2 runs (2 atoms): 18 to 44 s each on 16 vCPUs (AMD EPYC, Intel Xeon).", "RPBE bands of a bulk crystal, in VASP (2 atoms): 67 s on 16 vCPUs (AMD EPYC).", "PBEsol relaxation of a wire, in VASP, 2 runs (36 atoms): 1,494 to 1,832 s each on 32 vCPUs (AMD EPYC).", "r²SCAN relaxation of a wire, in VASP, 2 runs (36 atoms): 1,507 to 3,893 s each on 32 vCPUs (AMD EPYC).", "r²SCAN single point of a wire, in VASP, 3 runs (36 atoms): 2,734 to 5,532 s each on 32 vCPUs (AMD EPYC, Intel Xeon).", "r²SCAN bands of a wire, in VASP (36 atoms): 9,552 s on 32 vCPUs (AMD EPYC).", "r²SCAN single point of a bulk crystal, in VASP (2 atoms): 167 s on 16 vCPUs (AMD EPYC).", "PBEsol bands of a wire, in VASP (36 atoms): 13,165 s on 32 vCPUs (Intel Xeon).", "PBEsol single point of a wire, in VASP (36 atoms): 1,676 s on 32 vCPUs (Intel Xeon).", "PBEsol single point of a bulk crystal, in VASP (2 atoms): 49 s on 16 vCPUs (AMD EPYC).", "RPBE bands of a wire, in VASP (36 atoms): 10,356 s on 32 vCPUs (AMD EPYC).", "RPBE single point of a wire, in VASP (36 atoms): 1,926 s on 32 vCPUs (AMD EPYC).", "RPBE single point of a bulk crystal, in VASP (2 atoms): 57 s on 16 vCPUs (Intel Xeon)."]}